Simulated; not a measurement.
{"formula": "La3Mg7Ir4", "space_group": "C2/m", "property": "plasma frequency and Fermi velocity", "method": {"name": "r²SCAN", "program": "The DFT code and BoltzTraP2 26.3.1", "known_error": "In our tests on 28 metals, its plasma frequencies missed the measured ones by 13% in the median and were mostly too high, most of all in the magnets Fe and FeSn, at 1.7 and 2.6 times the measured."}, "notes": ["BoltzTraP2 interpolated the bands from 1453 irreducible k-points. The sums over the Fermi surface are at 300 K, without spin–orbit coupling. The plasma frequency is Drude's, unscreened. All electrons are taken to have one mean free path λ, which isn't calculated. Correlations that make electrons heavier are left out."], "values": {"plasma_frequency_eV": 2.9, "rms_fermi_velocity_1e5_m_per_s": 4.16, "resistivity_times_mean_free_path_1e-16_ohm_m2": 26.1, "lowest_plasma_frequency_eV": 2.46, "highest_plasma_frequency_eV": 3.24, "resistivity_times_mean_free_path_along_best_axis_1e-16_ohm_m2": 20.7, "resistivity_times_mean_free_path_along_worst_axis_1e-16_ohm_m2": 35.6}, "structure": {"cell": {"a": 16.295, "b": 4.238, "c": 10.62, "beta": 124.62}, "sites": [["La", "2a", 0, 0, 0], ["La", "4i", 0.2991, 0, 0.2785], ["Mg", "2c", 0, 0, 0.5], ["Mg", "4i", 0.1704, 0, 0.428], ["Mg", "4i", 0.3201, 0, 0.9926], ["Mg", "4i", 0.4857, 0, 0.7131], ["Ir", "4i", 0.1059, 0, 0.8065], ["Ir", "4i", 0.333, 0, 0.7399]], "relaxed_in": "r²SCAN", "starting_structure": "a calculated one from the Alexandria database"}, "ground_state": {"method": "r²SCAN", "program": "dft", "energy_above_hull_meV_per_atom": 35, "magnetic_order": "none"}, "notes_on_the_results": {"notes": ["The plasma frequency is 3.24 eV along b, 2.95 at 7° from the normal to the bc plane and 2.46 at 7° from c, with a root mean square of 2.90. On their own k-mesh, these sums have 0.40 states per eV and atom at the Fermi level.", "The resistivity times λ is 20.7 × 10⁻¹⁶ Ω m² along b, 25.8 at 3° from the normal to the bc plane and 35.6 at 3° from c, with a harmonic mean of 26.1."]}, "run_times": {"this_property": ["r²SCAN single point with band energies, 8 runs (14 atoms, 160 k-points): from 15 s (bands at 85 k-points) to 43 s (bands at 727 k-points) on 16 vCPUs (AMD EPYC), summing to 4.2 min.", "BoltzTraP2, band interpolation and Boltzmann transport, 4 runs (14 atoms, 7 bands): from 2 s (85 irreducible k-points) to 10 s (1,453 irreducible k-points) on 4 vCPUs (AMD EPYC), summing to 19 s.", "Together these used 69 vCPU-minutes."]}}